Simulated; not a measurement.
{"formula": "SbS2", "space_group": "C2/m", "property": "point defect", "of": {"defect": "S vacancy", "site": ["S", "4i", 0.4944, 0, 0.6824]}, "method": {"name": "DD-RSH-CAM supercell at one k-point, with the atoms held where r²SCAN+rVV10 left them after a search in PBEsol, and corrected for its size", "program": "VASP 6.6.1, with our DFT code for the band gap and the permittivities, and pydefect 0.10.1 for the correction", "known_error": "Seven anion vacancies' levels were 0.2 eV from measured ones on average."}, "notes": ["VASP then ran DD-RSH-CAM on four of the defect's structures and on the perfect cell, with the atoms held. Those are the states that were stable in r²SCAN or might become so, and the hybrid hasn't tested any other charge. The valence-band top is the perfect cell's highest level, moved by r²SCAN's step from its k-point to the true top, and the gap of 1.2 eV is DD-RSH-CAM's by our DFT code. These values leave out spin–orbit coupling, which hardly changes the ground state's gap. DD-RSH-CAM's share of exact exchange falls from 100% at short range to 8% at long range, which is the inverse of the crystal's electronic permittivity, and is half way between at 0.4 Å.", "The remaining notes are on the crystal's structure and ground state.", "Without spin–orbit coupling, a narrow gap in r²SCAN+rVV10 of a compound of Sb, Te, Hg or Tl can be too wide as well as too narrow."], "caution": "Some of these results are doubtful; see the notes after them.", "structure": {"cell": {"a": 13.69, "b": 3.926, "c": 5.507, "beta": 109.3}, "sites": [["Sb", "4i", 0.1413, 0, 0.2554], ["S", "4i", 0.2185, 0, 0.7258], ["S", "4i", 0.4944, 0, 0.6824]], "relaxed_in": "r²SCAN+rVV10", "starting_structure": "a calculated one from the Alexandria database"}, "values": {"host_band_gap_eV": 1.24, "stable_charges": null, "transition_levels": [{"charges": "+1/0", "above_valence_band_eV": null, "below_conduction_band_eV": null}, {"charges": "0/-2", "above_valence_band_eV": null, "below_conduction_band_eV": null}]}, "ground_state": {"method": "r²SCAN+rVV10", "program": "our DFT code", "energy_above_hull_meV_per_atom": 27, "magnetic_order": "none"}, "notes_on_the_results": {"notes": ["Charges from +2 to −2 were calculated, in a supercell of 48 atoms whose images lie 9.6 Å apart. There, at one mean-value k-point, away from Γ, VASP relaxed nine defect structures with PBEsol, and then, with r²SCAN+rVV10, the best at each charge that the defect held. A relaxation stops, often at its first step in the second functional, once it is predicted to gain under 4 meV more in the first or 8 meV in the second, and that gain is counted. One that runs out of steps may have up to 50 meV left. The size correction (after Kumagai and Oba) uses a static permittivity of 11 to over 200 by axis. Of two sites it is on the one that is lowest at a charge of 0, by 0.80 eV in PBEsol. Its other charges were started only there, and on another site its levels may differ.", "A carrier is widely spread in the hybrid. In so small a cell its exchange with itself and the size correction then make its level too deep, so that isn't settled.", "A charge of +2 isn't counted, since its last carriers are probably the band's own, which only so small a cell holds near the defect.", "As the Fermi level rises through the gap, the defect's charge seems to go from +2 to +1, then 0, then −2. (+2/+1) isn't settled, and came out 0.10 eV above the valence-band top and 1.14 eV below the conduction-band bottom. (+1/0) isn't settled, and came out 0.10 eV above the valence-band top and 1.14 eV below the conduction-band bottom. (0/−2) isn't settled: at a charge of −1, its hole might trap itself in so polar a crystal, and no distortion that would trap it was calculated. Whatever that state's energy, the charges 0 and −2 cross 0.78 eV above the valence-band top and 0.46 eV below the conduction-band bottom. The charge of 0 may not be stable at all, since the state at a charge of −1 may lie lower.", "Counting from the valence-band top, the study from r²SCAN+rVV10's energies, in HSE06's gap of 1.3 eV, has (+1/0) at 0.21 eV; (0/−2) unsettled at 0.70 eV. That puts (+1/0) 1.14 eV below HSE06's conduction-band bottom.", "At a charge of 0, its nearest S (at first 2.06 Å away) moves by under 0.05 Å on average. At a charge of +1, with one unpaired electron, its nearest S (at first 2.06 Å away) moves about 0.15 Å outwards. At a charge of −2, its nearest S (at first 2.06 Å away) moves by under 0.05 Å on average. At a charge of +2, its nearest S (at first 2.06 Å away) moves about 0.2 Å outwards.", "At a charge of +2 a carrier has a wide orbital, which in so small a cell gains up to 0.15 eV too much by exchange with itself, so it may be bound that much less.", "That near the valence-band top, and at so high a charge, (+2/+1) may not lie in the gap at all, given the error of the correction for the cell's size.", "The remaining notes are on the crystal's structure and ground state.", "Another structure of this formula, one built by analogy with a form of BiS₂, in space group C2/m too but with its atoms arranged differently, lies 20 meV per atom below the crystal."]}, "run_times": {"this_property": ["Our DFT code, r²SCAN DFPT permittivity and Born charges with their ground state (6 atoms, 200 k-points, 968-point k-mesh for the density and further k-points of its own for the field's response): 39 s on 16 vCPUs (AMD EPYC).", "Our DFT code, RPA@r²SCAN dielectric matrix at one q-point with its ground state (6 atoms, 6 k-points, 1,254 empty bands, 150 eV screening cutoff): 20 s on 16 vCPUs (AMD EPYC).", "Our DFT code, DD-RSH-CAM single point (6 atoms, 135 k-points): 56 s on 16 vCPUs (AMD EPYC).", "Our DFT code, DD-RSH-CAM's screened stand-in single point with band energies (6 atoms, 135 k-points, bands at 8 k-points): 2.0 min on 16 vCPUs (AMD EPYC).", "Our DFT code, r²SCAN single point, 2 runs (6 atoms): 7 s (64 k-points) and 15 s (315 k-points) on 4 vCPUs (AMD EPYC).", "Our DFT code, r²SCAN single point with band energies, 3 runs (6 atoms, 64 k-points): from 7 s (bands at 10 k-points) to 14 s (bands at 113 k-points) on 4 vCPUs (AMD EPYC), summing to 28 s.", "Our DFT code, HSE06 single point with band energies (6 atoms, 135 k-points, bands at 8 k-points): 99 s on 16 vCPUs (AMD EPYC).", "Our DFT code, r²SCAN single point with band energies (6 atoms, 144 k-points, bands at 4 k-points): 9 s on 4 vCPUs (AMD EPYC).", "Our DFT code, r²SCAN DFPT Γ-point phonons, permittivity and Born charges with their ground state (6 atoms, 200 k-points, 968-point k-mesh for the density and further k-points of its own for the field's response): 69 s on 16 vCPUs (AMD EPYC).", "Our DFT code, r²SCAN DFPT Γ-point phonons with their ground state (6 atoms, 648 k-points): 31 s on 16 vCPUs (AMD EPYC).", "pydefect, finite-size charge corrections, 13 runs: 2 to 3 s each on 4 vCPUs (AMD EPYC), summing to 36 s.", "Its runs, timed or not, include those on the perfect crystal, and the semilocal search for the defect's structures."]}}